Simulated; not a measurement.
{"formula": "Cs2AgAmBr6", "space_group": "Fm-3m", "property": "band gap", "method": {"name": "HSE06, without phonons or spin–orbit coupling", "program": "our DFT code", "known_error": "We have no test on such magnets, and in our tests on four magnetic dioxides of actinides HSE06 missed the measured gap by 0.3 eV on average."}, "notes": ["Whether the gap is direct is judged in the zone of the magnetic cell, which is 4 times as large as the crystal's primitive cell and folds its bands.", "With americium this gap may depend on the code: in our one test, of its diiodide, VASP's was 0.4 eV narrower than our DFT code's.", "Spin–orbit coupling, which is left out, splits a partly filled f shell, and may change this gap markedly.", "The remaining notes are on the crystal's structure and ground state.", "Nearly all the compounds of Am from which the hull is built are copies of like elements' compounds, so a missing competing phase is likelier than usual.", "A partly filled 5f shell has several states in r²SCAN, and a calculation can end in one that is up to 0.1 eV per atom above the lowest, with another gap and another ranking of the magnetic orders. In our tests against measurement, r²SCAN bound trivalent americium too weakly, by about 0.8 eV for each Am atom, and tetravalent by 0.4. So it can make americium divalent where it really isn't.", "The ground state's moments on americium are the spins alone, without the orbital moments that spin–orbit coupling brings. In trivalent americium, the usual kind, the orbital moment cancels the spin, so americium may really have no moment.", "r²SCAN puts the filled 5f levels of americium too high and the empty ones too low, so the real gap may be much wider than r²SCAN's, as it was by 1.5 to 2 eV in our tests of three dioxides.", "r²SCAN+rVV10 can choose the wrong magnetic order, or give one to a crystal that really has none."], "caution": "The crystal's structure or ground state is in some doubt; see the notes after the results.", "structure": {"cell": {"a": 11.264}, "sites": [["Cs", "8c", 0.25, 0.25, 0.25], ["Ag", "4a", 0, 0, 0], ["Am", "4b", 0.5, 0.5, 0.5], ["Br", "24e", 0.2482, 0, 0]], "relaxed_in": "r²SCAN+rVV10", "starting_structure": "a guess, made by putting other elements into another crystal's structure, with its cell estimated from like compounds, by learned potentials and a fit to DFT's volumes"}, "values": {"band_gap_eV": 1.98, "gap_type": "indirect", "least_direct_gap_eV": 2.01, "band_gap_with_spin_orbit_eV": null}, "ground_state": {"method": "r²SCAN+rVV10", "program": "our DFT code", "energy_above_hull_meV_per_atom": 5, "band_gap_eV": 0.26, "band_gap_with_spin_orbit_eV": 0.25, "magnetic_order": "antiferromagnetic"}, "notes_on_the_results": {"notes": ["HSE06 with spin–orbit coupling isn't set up here for magnets. The change that the coupling makes in r²SCAN+rVV10 would leave a gap of 1.97 eV, but what it does to this partly filled shell there needn't hold in HSE06.", "The remaining notes are on the crystal's structure and ground state.", "In its magnetic order, a distortion strains the crystal by up to 1.1% and shifts atoms by up to 0.03 Å, which is averaged out in the structure that is given.", "The ground state's band edges weren't searched for again with spin–orbit coupling, so its gap with that may be too wide."]}, "run_times": {"this_property": ["Our DFT code, HSE06 single point with band energies, 2 runs (40 atoms, 4 k-points, bands at 4 k-points, spin-polarised): 33 to 34 min each on 32 vCPUs (AMD EPYC).", "Our DFT code, PBEsol+U single point, 2 runs (40 atoms, 4 k-points, spin-polarised): 80 s to 2.8 min each on 4 vCPUs (Intel Xeon).", "Our DFT code, PBEsol+U search for the lowest filling of the orbitals (40 atoms, 4 k-points, spin-polarised, light settings): 4.5 min on 16 vCPUs (Intel Xeon).", "Together these used 37 vCPU-hours."]}}